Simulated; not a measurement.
{"formula": "LaBi2O4F", "space_group": "P4/mmm", "property": "orbital make-up of the electronic states", "method": {"name": "r²SCAN, with Löwdin's projections of the states", "program": "our DFT code", "known_error": "In our tests on 61 crystals, our DFT code and VASP agreed within 0.05 eV on a centre and 1 point on a share nine times in ten, but another choice of orbitals often changes a share by 10 to 60% of itself, and typically moves a centre by 0.1 eV, or by 0.3 for an early metal's d and 0.7 for a metal's p."}, "notes": ["Our DFT code projects the states on free atoms' orbitals, made orthogonal by Löwdin's method, and our own script averages over energy, so counts and shares are approximate.", "A shell's centre is the mean energy of the middle 80% of its filled states, over all its element's atoms, and its marks are the means around their 10% and 90% points. Its count includes its share of the bonds, so a formally empty shell has one too.", "What a shell has below the lowest energy that is counted, as in the 2s bands of N, O and F, is left out, so its count can be short.", "Energies are from the valence-band top, and states are counted down to −12 eV, or −17 for Bi 6s. A shell may have gaps between its marks, so its centre is a mean and needn't be a level. Weight in a distant band can pull a mark far out, and the centre too.", "The shares of the highest filled and the lowest empty state are means over any states that are degenerate with them. Those within 0.3 eV can differ, since a flatter band nearby can outweigh that state.", "The rest of the states lies in shells that aren't named, such as most elements' outer s, or in no orbital, as between the atoms. Most metals' empty p shells aren't projected on, so their neighbours' counts and shares take in part of that weight.", "The d shell of La is wide enough to take in part of the neighbours' states, so its weight in the filled states can be too high.", "The f shell of La is empty in the free atom, so its count is mixed in from other states, and its weight in the filled states depends much on the projection.", "These states are calculated without spin–orbit coupling, which would split Bi 6p.", "The remaining notes are on the crystal's structure and ground state.", "The gap in r²SCAN is typically 20 to 30% too narrow, by our tests.", "With spin–orbit coupling a gap in r²SCAN is usually too narrow, so it needn't be nearer the real one than the gap without."], "structure": {"cell": {"a": 3.895, "c": 8.767}, "sites": [["La", "1a", 0, 0, 0], ["Bi", "2h", 0.5, 0.5, 0.2995], ["O", "4i", 0, 0.5, 0.1755], ["F", "1b", 0, 0, 0.5]], "relaxed_in": "r²SCAN", "starting_structure": "a calculated one from the Open Quantum Materials Database"}, "values": {"filled_shells": {"La 5d": {"electrons_per_atom": 1.1, "centre_eV": -2.49, "lower_mark_eV": -4.1, "upper_mark_eV": -0.9}, "La 4f": {"electrons_per_atom": 0.2, "centre_eV": -1.23, "lower_mark_eV": -3.5, "upper_mark_eV": -0.3}, "Bi 6s": {"electrons_per_atom": 1.7, "centre_eV": -8.07, "lower_mark_eV": -9.8, "upper_mark_eV": -1.3}, "Bi 6p": {"electrons_per_atom": 1.4, "centre_eV": -3.08, "lower_mark_eV": -4.3, "upper_mark_eV": -1.1}, "O 2p": {"electrons_per_atom": 4.9, "centre_eV": -1.88, "lower_mark_eV": -4.3, "upper_mark_eV": -0.4}, "F 2p": {"electrons_per_atom": 5.7, "centre_eV": -1.34, "lower_mark_eV": -2.1, "upper_mark_eV": -1.0}}, "shares_within_0.3_eV_of_the_valence_band_top_percent": {"O 2p": 77, "Bi 6s": 11, "Bi 6p": 5, "La 4f": 2, "La 5d": 1, "F 2p": 1, "the rest": 2}, "shares_within_0.3_eV_of_the_conduction_band_bottom_percent": {"Bi 6p": 70, "Bi 6s": 7, "La 5d": 4, "O 2p": 4, "F 2p": 1, "the rest": 14}, "shares_of_the_highest_filled_state_percent": {"O 2p": 72, "Bi 6s": 16, "Bi 6p": 8, "F 2p": 1, "La 4f": 1, "La 5d": 1, "the rest": 2}, "shares_of_the_lowest_empty_state_percent": {"Bi 6p": 73, "Bi 6s": 6, "La 5d": 5, "O 2p": 1, "the rest": 15}}, "ground_state": {"method": "r²SCAN", "program": "our DFT code", "energy_above_hull_meV_per_atom": 89, "magnetic_order": "none"}, "run_times": {"this_property": ["Our DFT code, r²SCAN single point with density of states (8 atoms, 147 k-points, 1,372-point k-mesh for the density of states): 10 s on 16 vCPUs (AMD EPYC)."]}}